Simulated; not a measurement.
{"formula": "Mg6ZnVO8", "space_group": "P4/mmm", "property": "orbital make-up of the electronic states", "method": {"name": "r²SCAN+U (U = 1 eV on V), with Löwdin's projections of the states", "program": "our DFT code", "known_error": "In our tests on eleven compounds of Cr to Ni, VASP's U, which acts on other orbitals than our DFT code's, gave the d states 1 to 9 points more of the valence edge, in one made the lowest empty state another band's, and moved the d states' centre up by up to 0.4 eV and the anion's p down by up to 0.6 in the five where those were compared, while another choice of orbitals often changes a share by 10 to 60% of itself."}, "notes": ["Our DFT code projects the states on free atoms' orbitals, made orthogonal by Löwdin's method, and our own script averages over energy, so counts and shares are approximate.", "A shell's centre is the mean energy of the middle 80% of its filled states, over all its element's atoms, and its marks are the means around their 10% and 90% points. Its count includes its share of the bonds, so a formally empty shell has one too.", "What a shell has below the lowest energy that is counted, as in the 2s bands of N, O and F, is left out, so its count can be short.", "In our tests against measurement (in arXiv:1505.05245 and arXiv:2007.11150), r²SCAN put the d states of Zn and Cd 1.6 to 3.2 eV too high.", "Energies are from the valence-band top, and states are counted down to −12 eV, or −17 for Zn 3d. A shell may have gaps between its marks, so its centre is a mean and needn't be a level. Weight in a distant band can pull a mark far out, and the centre too.", "The U lowers the filled states of the shell that it acts on and raises the empty ones, so these figures depend on its size.", "The shares of the highest filled and the lowest empty state are means over any states that are degenerate with them. Those within 0.3 eV can differ, since a flatter band nearby can outweigh that state.", "The remaining notes are on the crystal's structure and ground state.", "In our tests on oxides, the gap in r²SCAN with a U missed measured ones by 0.5 eV on average, and was about as often too wide as too narrow.", "r²SCAN+U can choose the wrong magnetic order, or give one to a crystal that really has none."], "caution": "Some of these results are doubtful; see the notes after them.", "values": {"filled_shells": {"Zn 3d": {"electrons_per_atom": 9.9, "centre_eV": -7.22, "lower_mark_eV": -8.1, "upper_mark_eV": -4.9}, "V 3d": {"electrons_per_atom": 3.6, "centre_eV": -1.31, "lower_mark_eV": -6.3, "upper_mark_eV": -0.2}, "O 2p": {"electrons_per_atom": 5.5, "centre_eV": -5.29, "lower_mark_eV": -7.5, "upper_mark_eV": -3.8}}, "shares_within_0.3_eV_of_the_valence_band_top_percent": {"V 3d": 86, "O 2p": 12, "the rest": 2}, "shares_within_0.3_eV_of_the_conduction_band_bottom_percent": {"O 2p": 5, "V 3d": 5, "the rest": 90}, "shares_of_the_highest_filled_state_percent": {"V 3d": 84, "O 2p": 16, "the rest": 1}, "shares_of_the_lowest_empty_state_percent": {"V 3d": 5, "O 2p": 2, "the rest": 93}}, "structure": {"cell": {"a": 4.234, "c": 8.466}, "sites": [["Mg", "1a", 0, 0, 0], ["Mg", "1b", 0, 0, 0.5], ["Mg", "4i", 0, 0.5, 0.2488], ["Zn", "1c", 0.5, 0.5, 0], ["V", "1d", 0.5, 0.5, 0.5], ["O", "2e", 0, 0.5, 0.5], ["O", "2f", 0, 0.5, 0], ["O", "2g", 0, 0, 0.2499], ["O", "2h", 0.5, 0.5, 0.2474]], "relaxed_in": "r²SCAN+U (U = 1 eV on V)", "starting_structure": "a calculated one from the Materials Project"}, "ground_state": {"method": "r²SCAN+U", "program": "our DFT code", "energy_above_hull_meV_per_atom": 53, "magnetic_order": "antiferromagnetic"}, "notes_on_the_results": {"notes": ["The rest of the states lies in shells that aren't named, such as most elements' outer s, or in no orbital, as between the atoms. At the conduction-band bottom it is so large that the named shells are a poor description. Most metals' empty p shells aren't projected on, so their neighbours' counts and shares take in part of that weight."]}, "run_times": {"this_property": ["Our DFT code, r²SCAN+U single point with density of states (32 atoms, 5×5×5 k-mesh, 10×10×10 k-mesh for the density of states, spin-polarised): 76 s on 16 vCPUs (AMD EPYC)."]}}